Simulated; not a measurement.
{"material": "amorphous SiO₂/largely crystalline HfO₂ with an oxide layer of 50% Ce and 50% Sn", "family": "dipole layers between amorphous silica and largely crystalline hafnia", "design": {"dopant": "Sn", "codopant": "Ce", "share": 50}, "added_cations_1e14_per_cm2": {"Ce": 3.63, "Sn": 3.63}, "method": "Learned potentials made this structure. NEP89 quenched the two films, and PET-MAD relaxed them, and then, with every mass set to 25 u, melted the middle of the stack at 5000 K, held it at 3200 K for 4.5 ps, cooled it to 1400 K in 9 ps and then to 100 K, and relaxed it. r²SCAN at 500 eV (PAW, Γ point, dipole correction) then relaxed it for up to 12 steps, towards 0.12 eV/Å. Atoms tagged 0 stayed where the potentials put them, and those tagged 2 moved as one body. The undoped stacks' and crystalline oxides' values were calculated beforehand in the DFT code, with the same PAW files. A threshold shift is the vacuum step of a blank, which is the same stack with a layer of HfO₂, less this stack's.", "check_against_measurements": "This method missed its check: for six elements, differences between mean shifts were 0.32 V off, where 0.25 was allowed and predicting no change gives 0.44. That supports a large change's direction, and not its size. The other quantities are unchecked. No measured shift was compared for Ce. No measured shift was compared for Sn.", "limits": "There is no silicon channel, gate metal or fixed charge, and the layer was put at the interface by hand. The potentials have no explicit long-range electrostatics. PET-MAD's energies favour large dipoles more than r²SCAN's do, so it probably exaggerates differences between layers. The slab's free faces can set its gap. The melt's height is fixed by an assumed volume for each oxide, which the added thickness mostly repeats.", "note": "This is one small glass. Its step scatters from glass to glass by 0.6 to 1.2 V, depending on the layer, so only the mean of many is a prediction. A state's shares are as the DFT code divides it among the atoms, and another division would give other shares.", "zero_of_the_shifts": "The blank only adds HfO₂ to HfO₂, which should shift nothing, yet its vacuum step lies 0.26 ± 0.05 V from that of the stack with no layer, for an unknown cause. So the zero of these shifts is unsure by about that much, and those from the blank were mostly more negative than the measured ones.", "threshold_shift_of_all_cells_V": {"mean": -0.331, "standard_error": 0.055, "cells": 119, "mean_from_the_stack_with_no_layer": -0.073}, "r2SCAN": {"vacuum_step_hafnia_less_silica_eV": -0.914, "slab_gap_eV": 1.014, "highest_filled_state_shares": {"O": 0.94, "Si": 0.0, "Hf": 0.05, "Sn": 0.0, "Ce": 0.0}, "lowest_empty_state_shares": {"O": 0.04, "Si": 0.0, "Hf": 0.0, "Sn": 0.0, "Ce": 0.96}, "threshold_shift_V": -0.788, "largest_force_left_eV_per_angstrom": 0.108, "dopants": {"Ce": {"effective_coordination_number": 6.39, "oxygen_bond_angstrom": 2.3, "share_of_its_oxygens_on_Si": 0.5, "share_of_its_oxygens_on_Hf": 0.45}, "Sn": {"effective_coordination_number": 4.99, "oxygen_bond_angstrom": 2.033, "share_of_its_oxygens_on_Si": 0.53, "share_of_its_oxygens_on_Hf": 0.42}}, "Si_O_Si_bridges": 40, "oxygens_on_one_Si": 16, "O_O_bonds": 0}, "structure_from_the_learned_potentials": {"cell_angstrom": [10.5, 10.5, 29.0], "elements": "O O O O O Si Si Si Si O Si Si O O O O O O O O Si Si O O Si Si O O O O Si O O Si Si O O Si O O Si Si Si Si O Si O O O O O O Si Si O O O Si O O O O O Si O O O O O Si O O Hf O Hf Hf Hf Hf O O O O O O O O O O O Hf O O O O O O O O O O O O O O Hf Hf Hf O O O O O Hf Hf Hf O O O O O Hf Hf Hf Hf Hf Hf O Hf O Hf Hf O O O O O Hf Hf O O Hf O O O O O O Sn Ce O O Ce O O O O Ce O O Ce Sn O O O Sn O Sn O", "tags": "011010011110010011100101011000111100001111111011100001110000000000111001221111211121211221222121121212211212212121211212122122221122111121222112111111111111111111111111", "positions_angstrom": [[1.5, 6.109, 8.495], [4.443, 8.359, 18.005], [7.565, 9.586, 11.732], [9.453, 1.032, 5.168], [1.006, 6.63, 12.745], [4.208, 8.184, 6.174], [9.647, 2.476, 5.963], [1.765, 6.794, 14.18], [0.903, 7.962, 11.717], [4.435, 9.951, 10.874], [7.74, 5.161, 9.272], [3.072, 6.487, 8.362], [7.533, 4.379, 7.865], [10.254, 3.176, 16.438], [8.498, 3.562, 5.55], [2.8, 2.696, 7.488], [2.364, 1.522, 9.874], [8.38, 1.592, 11.98], [2.479, 8.371, 11.608], [9.347, 2.106, 7.526], [7.524, 4.675, 6.278], [1.83, 5.459, 16.63], [7.769, 8.031, 7.607], [4.222, 2.299, 11.698], [6.704, 9.218, 7.637], [0.032, 6.736, 8.866], [5.561, 6.982, 11.789], [3.265, 4.152, 5.403], [8.193, 6.123, 5.894], [9.105, 8.671, 5.367], [2.687, 1.755, 11.472], [5.385, 6.31, 16.185], [6.409, 6.1, 9.473], [8.704, 2.334, 13.348], [9.963, 10.041, 5.68], [0.976, 9.902, 5.16], [5.645, 8.907, 6.452], [2.952, 1.328, 8.352], [7.374, 2.116, 18.034], [2.568, 0.35, 12.351], [5.118, 6.165, 10.49], [3.502, 9.516, 12.084], [7.897, 0.463, 10.938], [4.72, 3.726, 12.323], [0.926, 5.806, 15.249], [2.338, 2.895, 5.931], [6.51, 0.978, 10.259], [3.791, 6.734, 9.78], [7.773, 4.255, 10.607], [3.351, 7.867, 7.527], [0.69, 3.065, 5.799], [9.98, 10.101, 7.302], [4.397, 5.188, 6.041], [5.346, 0.013, 9.709], [5.946, 9.161, 9.052], [4.652, 4.704, 11.037], [5.934, 4.643, 5.838], [2.359, 10.478, 5.776], [3.961, 5.355, 7.61], [3.424, 9.337, 5.354], [2.252, 0.192, 7.408], [2.692, 1.472, 5.181], [4.458, 0.77, 8.616], [8.807, 7.499, 6.5], [10.143, 7.243, 7.363], [4.354, 6.725, 5.426], [0.307, 7.616, 10.228], [1.637, 2.791, 12.129], [9.23, 5.843, 9.255], [9.003, 0.622, 8.084], [7.481, 0.161, 7.654], [9.011, 0.431, 9.712], [3.936, 4.987, 23.411], [5.086, 3.236, 23.836], [8.26, 8.337, 19.618], [5.618, 3.297, 18.54], [0.284, 9.953, 18.376], [7.838, 8.81, 16.237], [10.336, 3.246, 23.84], [2.825, 6.666, 16.827], [6.893, 4.977, 18.234], [1.555, 3.227, 20.119], [2.644, 3.244, 23.786], [4.064, 10.126, 19.837], [5.407, 4.988, 22.022], [2.573, 4.098, 16.017], [4.522, 9.098, 13.279], [5.406, 8.489, 22.019], [10.333, 10.245, 23.834], [5.521, 10.078, 18.327], [7.891, 10.244, 23.785], [7.933, 8.493, 21.828], [5.407, 1.491, 22.017], [2.137, 1.866, 17.96], [2.642, 10.241, 23.782], [9.308, 8.704, 17.727], [1.292, 4.972, 18.092], [2.686, 1.496, 21.827], [4.105, 6.701, 19.899], [2.684, 8.495, 21.822], [6.781, 10.361, 19.921], [5.083, 10.24, 23.832], [5.081, 6.738, 23.834], [6.742, 6.74, 20.184], [5.49, 6.551, 18.423], [1.272, 10.246, 22.309], [3.086, 1.451, 19.785], [7.935, 4.992, 21.83], [10.332, 6.742, 23.836], [1.526, 10.375, 20.131], [7.89, 6.746, 23.785], [8.015, 6.88, 12.984], [6.525, 3.24, 22.31], [8.294, 1.488, 19.736], [1.275, 3.246, 22.311], [6.836, 3.192, 20.237], [9.29, 6.664, 19.622], [7.936, 1.495, 21.829], [0.447, 0.142, 16.414], [7.893, 3.243, 23.787], [2.84, 5.05, 19.744], [3.934, 8.489, 23.408], [9.184, 8.493, 23.413], [8.178, 5.072, 19.785], [6.521, 6.74, 22.31], [9.188, 4.992, 23.414], [2.64, 6.745, 23.778], [3.939, 1.49, 23.41], [1.654, 6.711, 20.241], [3.46, 1.726, 16.408], [6.523, 10.241, 22.31], [0.156, 8.495, 22.023], [9.369, 3.472, 19.592], [6.979, 10.434, 16.822], [9.885, 1.361, 18.401], [4.286, 4.858, 18.223], [9.188, 1.495, 23.414], [2.874, 8.388, 19.671], [0.158, 1.498, 22.023], [2.685, 4.99, 21.825], [1.27, 6.744, 22.307], [4.673, 1.462, 18.252], [10.102, 1.74, 13.99], [0.156, 4.994, 22.021], [3.355, 6.398, 14.259], [6.168, 4.012, 13.041], [8.943, 9.887, 15.018], [4.418, 4.809, 15.344], [8.705, 1.558, 16.291], [4.116, 10.355, 16.292], [0.117, 9.117, 12.51], [4.035, 8.243, 15.673], [7.653, 2.17, 14.551], [2.186, 1.666, 14.843], [6.447, 8.329, 14.841], [4.999, 3.099, 16.282], [1.184, 3.37, 14.124], [1.76, 8.714, 18.117], [4.112, 3.211, 20.019], [0.556, 10.181, 14.39], [0.453, 3.099, 18.356], [6.877, 8.162, 18.057], [9.296, 10.06, 19.926], [1.839, 8.329, 14.717], [7.724, 5.074, 12.394], [9.144, 3.907, 13.153], [6.541, 8.318, 12.854], [3.747, 3.92, 13.635]]}, "structure_after_r2SCAN": {"cell_angstrom": [10.5, 10.5, 29.0], "elements": "O O O O O Si Si Si Si O Si Si O O O O O O O O Si Si O O Si Si O O O O Si O O Si Si O O Si O O Si Si Si Si O Si O O O O O O Si Si O O O Si O O O O O Si O O O O O Si O O Hf O Hf Hf Hf Hf O O O O O O O O O O O Hf O O O O O O O O O O O O O O Hf Hf Hf O O O O O Hf Hf Hf O O O O O Hf Hf Hf Hf Hf Hf O Hf O Hf Hf O O O O O Hf Hf O O Hf O O O O O O Sn Ce O O Ce O O O O Ce O O Ce Sn O O O Sn O Sn O", "tags": "011010011110010011100101011000111100001111111011100001110000000000111001221111211121211221222121121212211212212121211212122122221122111121222112111111111111111111111111", "positions_angstrom": [[1.5, 6.109, 8.495], [4.577, 8.407, 17.792], [7.541, 9.609, 11.697], [9.453, 1.032, 5.168], [0.981, 6.665, 12.634], [4.208, 8.184, 6.174], [9.647, 2.476, 5.963], [1.789, 6.85, 14.038], [0.869, 7.985, 11.609], [4.437, 9.966, 10.837], [7.717, 5.191, 9.254], [3.072, 6.487, 8.362], [7.533, 4.379, 7.865], [10.455, 3.249, 16.176], [8.498, 3.562, 5.55], [2.8, 2.696, 7.488], [2.322, 1.489, 9.85], [8.372, 1.661, 11.864], [2.44, 8.389, 11.47], [9.347, 2.106, 7.526], [7.524, 4.675, 6.278], [1.919, 5.504, 16.479], [7.769, 8.031, 7.607], [4.161, 2.305, 11.642], [6.704, 9.218, 7.637], [0.021, 6.707, 8.84], [5.755, 6.85, 11.727], [3.265, 4.152, 5.403], [8.193, 6.123, 5.894], [9.105, 8.671, 5.367], [2.619, 1.745, 11.442], [5.418, 6.32, 15.943], [6.389, 6.155, 9.32], [8.651, 2.414, 13.233], [9.963, 10.041, 5.68], [0.976, 9.902, 5.16], [5.645, 8.907, 6.452], [2.952, 1.328, 8.352], [7.449, 2.127, 17.81], [2.551, 0.326, 12.314], [5.157, 6.154, 10.39], [3.471, 9.498, 11.992], [7.894, 0.475, 10.895], [4.577, 3.772, 12.214], [0.975, 5.876, 15.134], [2.338, 2.895, 5.931], [6.513, 0.995, 10.216], [3.803, 6.759, 9.78], [7.641, 4.38, 10.652], [3.351, 7.867, 7.527], [0.69, 3.065, 5.799], [9.98, 10.101, 7.302], [4.397, 5.188, 6.041], [5.359, 0.017, 9.684], [5.954, 9.153, 9.053], [4.682, 4.675, 10.887], [5.934, 4.643, 5.838], [2.359, 10.478, 5.776], [3.961, 5.355, 7.61], [3.424, 9.337, 5.354], [2.252, 0.192, 7.408], [2.692, 1.472, 5.181], [4.458, 0.77, 8.616], [8.807, 7.499, 6.5], [10.143, 7.243, 7.363], [4.354, 6.725, 5.426], [0.254, 7.64, 10.15], [1.529, 2.734, 12.078], [9.232, 5.803, 9.24], [9.003, 0.622, 8.084], [7.481, 0.161, 7.654], [9.026, 0.41, 9.699], [4.036, 5.021, 23.172], [5.186, 3.27, 23.596], [8.37, 8.357, 19.397], [5.715, 3.334, 18.327], [0.39, 10.012, 18.143], [7.954, 8.79, 16.045], [10.436, 3.28, 23.6], [2.861, 6.736, 16.735], [7.0, 5.001, 17.992], [1.661, 3.236, 19.886], [2.744, 3.278, 23.547], [4.179, 10.164, 19.62], [5.507, 5.021, 21.782], [2.68, 4.176, 15.856], [4.489, 9.013, 13.155], [5.506, 8.523, 21.78], [10.433, 10.279, 23.595], [5.627, 10.132, 18.122], [7.991, 10.277, 23.546], [8.033, 8.527, 21.588], [5.508, 1.524, 21.778], [2.212, 1.863, 17.734], [2.742, 10.275, 23.543], [9.443, 8.725, 17.5], [1.364, 4.992, 17.916], [2.786, 1.53, 21.588], [4.215, 6.746, 19.657], [2.784, 8.528, 21.583], [6.881, 10.403, 19.701], [5.184, 10.274, 23.593], [5.181, 6.772, 23.595], [6.85, 6.764, 19.941], [5.601, 6.57, 18.189], [1.372, 10.28, 22.07], [3.185, 1.484, 19.566], [8.035, 5.026, 21.591], [10.432, 6.776, 23.596], [1.623, 10.404, 19.898], [7.99, 6.78, 23.546], [7.965, 6.954, 13.158], [6.625, 3.274, 22.071], [8.385, 1.515, 19.516], [1.375, 3.28, 22.072], [6.942, 3.229, 19.995], [9.398, 6.694, 19.387], [8.036, 1.529, 21.59], [0.413, 0.221, 16.187], [7.994, 3.277, 23.547], [2.946, 5.1, 19.522], [4.034, 8.523, 23.169], [9.285, 8.526, 23.174], [8.279, 5.109, 19.555], [6.621, 6.773, 22.071], [9.288, 5.026, 23.175], [2.74, 6.778, 23.539], [4.04, 1.523, 23.171], [1.762, 6.773, 19.974], [3.56, 1.759, 16.197], [6.623, 10.275, 22.07], [0.256, 8.528, 21.784], [9.466, 3.51, 19.335], [7.154, 10.44, 16.674], [9.964, 1.41, 18.169], [4.386, 4.886, 18.011], [9.288, 1.529, 23.175], [2.976, 8.434, 19.422], [0.258, 1.532, 21.784], [2.785, 5.023, 21.586], [1.37, 6.777, 22.067], [4.764, 1.503, 18.018], [10.037, 1.817, 13.882], [0.256, 5.028, 21.782], [3.368, 6.452, 14.098], [5.926, 4.206, 13.122], [8.97, 9.901, 14.786], [4.517, 4.817, 15.038], [8.743, 1.528, 16.088], [4.229, 10.408, 16.063], [0.074, 9.157, 12.351], [4.032, 8.284, 15.57], [7.583, 2.182, 14.408], [2.212, 1.703, 14.712], [6.372, 8.488, 14.798], [5.069, 3.128, 16.009], [1.139, 3.423, 14.112], [1.958, 8.901, 17.808], [4.219, 3.236, 19.795], [0.584, 10.26, 14.161], [0.559, 3.121, 18.138], [6.994, 8.169, 17.829], [9.396, 10.096, 19.687], [1.845, 8.396, 14.532], [7.553, 5.214, 12.43], [8.998, 4.006, 13.09], [6.509, 8.367, 12.829], [3.521, 4.006, 13.429]]}, "run_times": ["melt and quench of 2 cells with the learned potential PET-MAD, 64 runs (168 atoms): 2,200 to 5,643 s each on 4 vCPUs (AMD EPYC, Intel Xeon).", "r²SCAN relaxation, 127 runs (168 atoms): 482 to 7,716 s each on 16 vCPUs (AMD EPYC, Intel Xeon).", "HSE06 single point, 4 runs (168 atoms): 494 to 1,278 s each on 16 vCPUs (AMD EPYC, Intel Xeon)."]}